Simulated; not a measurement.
{"formula": "La2CoAg", "space_group": "Amm2", "property": "magnetocrystalline anisotropy and orbital moments", "method": {"name": "r²SCAN with spin–orbit coupling, in the projected form, by second variation, summed by tetrahedra", "program": "dft", "known_error": "On 20 ferromagnetic metals in our tests, given their measured structures and orders, it had the measured easy direction for 16 and the anisotropy constant within a factor of two for 10, but another order can reverse its sign. r²SCAN has no unique form for spins that can tilt. On 60 random magnets with small cells, in the DFT code but with smearing, older PAW data and coarser k-meshes, the spin–orbit part in its multicollinear form, which we trust less, differed from the projected form's by a median of 21%, and had the other sign for 6. In the projected form, second variation came within 10% of self-consistent runs for 56 of the 58 of those that had both."}, "notes": ["These values belong to the calculated collinear order, which may well not be the real one, and another order would have others.", "The anisotropy is for 0 K, and includes the dipolar energy. We haven't tested the orbital moments against measurements.", "An element's sites are numbered as they come in the structure.", "The remaining notes are on the crystal's structure and ground state.", "r²SCAN puts the magnetic metals Cr, Fe and Co too low in energy beside many of their compounds, so one that has been made can seem unstable, most of all where that element is among its competing phases.", "r²SCAN can give a metal moments that are too large, or that the real one lacks, and can choose the wrong order."], "structure": {"cell": {"a": 4.819, "b": 3.919, "c": 11.079}, "sites": [["La", "2a", 0, 0, 0], ["La", "2b", 0.5, 0, 0.2817], ["Co", "2a", 0, 0, 0.7243], ["Ag", "2b", 0.5, 0, 0.5689]], "relaxed_in": "r²SCAN", "starting_structure": "a guess, made by putting other elements into a known structure and scaling its cell"}, "values": {"anisotropy_constant_MJ_per_m3": 0.37, "anisotropy_energy_meV_per_magnetic_atom": 0.24, "easy_axis": "c", "hard_axis": "a", "direction_is_clear_of_the_k_point_error": true, "orbital_moments_μB": {"spins along c": {"La1": 0.0, "Co": 0.081}, "spins along b": {"La1": -0.015, "Co": 0.076}}}, "ground_state": {"method": "r²SCAN", "program": "dft", "energy_above_hull_meV_per_atom": 126, "magnetic_order": "antiferromagnetic"}, "notes_on_the_results": {"notes": ["In the calculated order, spins are parallel out to 3.92 Å, and opposed in all of the Co–Co pairs at 4.82 Å and in all at 5.88 Å. The real crystal's pattern can be another.", "Spin–orbit coupling is added to the collinear state by second variation. In r²SCAN the spin moments within atomic spheres are La1 ±0.09, Co ±1.62 μB.", "The easiest direction is c. Spins along b cost 0.240 meV per magnetic atom more, and along a, the hardest, 0.370. The barrier between the first two is K = 0.368 MJ/m³, to within about 0.017 from the k-points and how they are summed.", "In meV per magnetic atom, the energy along b less that along c is made of +0.231 from spin–orbit coupling in second variation with smearing, +0.014 from removing the smearing and −0.005 from the dipolar fields between the atoms (without a sample's shape). Half the change in each element's spin–orbit energy is La +0.241, Co +0.037, Ag −0.060. That splits what two elements cause together equally between them, and would add up to the first part if second order were exact.", "Orbital moments are means over a site's atoms, projected on orthogonalised (Löwdin) atomic orbitals, in second variation, and positive where parallel to the atom's spin.", "The dipolar part is summed over the spin density of the run without spin–orbit coupling. It leaves out each atom's field on itself, taking an atom to be all the points that lie nearest to it.", "In its projected form, r²SCAN sees the spin density only along the direction that is being tested, so a tilt of the spins away from that direction has no exchange field.", "The finest k-mesh has 1,536 points. The directions' energies are summed on it by tetrahedra, which have no smearing but converge more slowly with the k-mesh. The density, the spin and orbital moments and the elements' shares have a Gaussian smearing of 0.1 eV. The PAW data and the cutoff, of 561 eV, are the defaults of the DFT code.", "The remaining notes are on the crystal's structure and ground state.", "Another structure of this formula, one from Alexandria in space group P2_1/m, lies 58 meV per atom below the crystal."]}, "run_times": {"this_property": ["r²SCAN single point (8 atoms, 192 k-points, spin-polarised): 2.4 min on 4 vCPUs (Intel Xeon).", "NumPy and SciPy, dipolar sum over the spin density: 12 s on 4 vCPUs (Intel Xeon).", "r²SCAN single point with force-theorem magnetic anisotropy, continued from the converged state (8 atoms, 192 k-points, 1,536-point k-mesh for the non-self-consistent bands, spin-polarised): 21 min on 4 vCPUs (Intel Xeon).", "Together these used 93 vCPU-minutes."]}}